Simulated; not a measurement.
{"formula": "TiCl3", "space_group": "C2/m", "property": "magnetic ordering temperature, exchange couplings and magnons", "method": {"name": "r²SCAN+U+rVV10 (U = 1.4 eV on Ti) fit to collinear orders' energies, with a classical Monte Carlo", "program": "The DFT code and UppASD 6.0.2", "known_error": "On oxides and fluorides with a U it was mostly too low, and came within a quarter of the measured ordering temperature for 7 of 9 in our first test but only 1 of 11 in a second, where it gave 0.1 to 2 times the measured one, and it was far too high for a ferromagnetic iodide."}, "notes": ["These values belong to the calculated collinear order, which may well not be the real one, and another order would have others.", "The couplings are from the energies of collinear orders, with the relaxed crystal held. 16 runs were made, in cells of up to 48 atoms. The k-meshes have 12 to 24 points.", "The Curie–Weiss temperature is much rougher than an ordering temperature, and can have the wrong sign where couplings compete.", "A coupling's neighbours are the number of such pairs that an atom of its first site has, on average.", "With the same couplings, quantum spins S would have mean-field and Curie–Weiss temperatures (S + 1)/S times as large as these classical ones.", "With a U the couplings and magnons may still be too strong. Classical spins order too low, which can hide that in the temperature.", "The remaining notes are on the crystal's structure and ground state.", "A measured crystal that otherwise matches it is reported with a distortion to a lower symmetry, which the calculated one lacks.", "In our tests on five chlorides and bromides, the gap in r²SCAN with a U was up to 1.5 eV too narrow.", "r²SCAN+U+rVV10 can choose the wrong magnetic order, or give one to a crystal that really has none.", "A U can give moments to a compound with one d electron that really has none, as it does the metal SrVO₃, and VO₂, whose ions really pair."], "caution": "Some of these results are doubtful; see the notes after them.", "values": {"neel_temperature_K": 3.9, "mean_field_temperature_K": 43, "curie_weiss_temperature_K": -30, "model_keeps_the_order": true, "magnon_bandwidth_meV": 13, "fastest_magnon_speed_km_per_s": 4.4, "mean_spins_with_what_they_induce_μB": {"Ti": 1.0}, "chief_couplings": [{"pair": "Ti–Ti", "distance_Å": 3.48, "neighbours": 1, "spins": "opposed", "J_meV": -10.0}, {"pair": "Ti–Ti", "distance_Å": 3.62, "neighbours": 2, "spins": "parallel", "J_meV": 0.7}, {"pair": "Ti–Ti", "distance_Å": 6.11, "neighbours": 2, "spins": "parallel", "J_meV": 0.1}, {"pair": "Ti–Ti", "distance_Å": 6.22, "neighbours": 4, "spins": "opposed", "J_meV": 0.13}]}, "structure": {"cell": {"a": 6.115, "b": 10.841, "c": 6.133, "beta": 107.6}, "sites": [["Ti", "4g", 0, 0.1607, 0], ["Cl", "4i", 0.2228, 0, 0.2433], ["Cl", "8j", 0.2461, 0.1764, 0.7653]], "relaxed_in": "r²SCAN+U+rVV10 (U = 1.4 eV on Ti)", "starting_structure": "a measured one from the Crystallography Open Database"}, "ground_state": {"method": "r²SCAN+U+rVV10", "program": "dft", "energy_above_hull_meV_per_atom": 0, "magnetic_order": "antiferromagnetic", "kind_of_order_is_decided_in_this_method": false}, "notes_on_the_results": {"notes": ["They are fitted to E = −Σ J e·e over pairs of unit vectors, so a positive J favours parallel spins. There are 7 couplings, out to 7.0 Å, which take in those of longer bonds. Of the couplings, 3 are too small to tell from none, and taken as none. The fit misses the energies by 0.04 meV per spin, where those energies span 11 meV per spin.", "All of one atom's couplings add up to: Ti +11.1 meV. In such a sum each counts as positive where it favours this order. In the model, parallel spins lie 9.4 meV per spin above this order, with the structure held.", "In the model this order is stable against every small turn, so no spiral, canting or other order lies lower.", "In one direction its order has next to no stiffness, since its layers or chains are hardly coupled or since couplings cancel, and a lone layer or chain of such spins never quite orders. So the Monte Carlo's figure is only an estimate: the temperature at which the order spreads across the finite sample that was simulated, or across one of its layers. Whether and where the real crystal orders would depend on its anisotropy and on quantum fluctuations, which are left out.", "The magnons are from linear spin-wave theory without anisotropy. The long waves' speed in the slowest direction couldn't be settled.", "The remaining notes are on the crystal's structure and ground state.", "The crystal's relaxation began in space group C2/m with 24 atoms in the primitive cell, and ended within 0.03 Å of a smaller cell in that group.", "The magnetic order is undecided, since the lowest states are too close to rank with confidence."]}, "run_times": {"this_property": ["r²SCAN+U+rVV10 single point, 16 runs (spin-polarised): from 18 s (24 atoms, 24 k-points) to 75 s (48 atoms, 12 k-points) on 16 vCPUs, summing to 9.1 min.", "UppASD, classical Heisenberg Monte Carlo temperature scan with the model's ground state and spin waves (12 spins and 54 couplings per cell, supercells of some thousands of spins): 34 s on 16 vCPUs (Intel Xeon).", "Together these used 2.6 vCPU-hours."]}}